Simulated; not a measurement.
{"formula": "Ni14RhCu", "space_group": "Amm2", "property": "orbital make-up of the electronic states", "method": {"name": "r²SCAN, with Löwdin's projections of the states", "program": "our DFT code", "known_error": "In our tests on 61 crystals, our DFT code and VASP agreed within 0.05 eV on a centre and 1 point on a share nine times in ten, but another choice of orbitals often changes a share by 10 to 60% of itself, and typically moves a centre by 0.1 eV, or by 0.3 for an early metal's d and 0.7 for a metal's p."}, "notes": ["Our DFT code projects the states on free atoms' orbitals, made orthogonal by Löwdin's method, and our own script averages over energy, so counts and shares are approximate.", "A shell's centre is the mean energy of the middle 80% of its filled states, over all its element's atoms, and its marks are the means around their 10% and 90% points. Its count includes its share of the bonds, so a formally empty shell has one too.", "Energies are from the Fermi level, and states are counted down to −12 eV. A shell may have gaps between its marks, so its centre is a mean and needn't be a level. Weight in a distant band can pull a mark far out, and the centre too.", "Densities of states are of both spins, and are converged to about 5%, except beside narrow peaks and in dips. Those at the Fermi level are averaged over about 0.1 eV, so beside a steep edge they take in its tail.", "The rest of the states lies in shells that aren't named, such as most elements' outer s, or in no orbital, as between the atoms. Most metals' empty p shells aren't projected on, so their neighbours' counts and shares take in part of that weight.", "The remaining notes are on the crystal's structure and ground state.", "r²SCAN can give a metal moments that are too large, or that the real one lacks, and can choose the wrong order."], "values": {"filled_shells": {"Ni 3d": {"electrons_per_atom": 8.8, "centre_eV": -2.29, "lower_mark_eV": -4.3, "upper_mark_eV": -0.7}, "Rh 4d": {"electrons_per_atom": 8.4, "centre_eV": -3.25, "lower_mark_eV": -5.4, "upper_mark_eV": -0.7}, "Cu 3d": {"electrons_per_atom": 9.7, "centre_eV": -3.13, "lower_mark_eV": -4.7, "upper_mark_eV": -1.3}}, "states_at_the_fermi_level_per_eV_per_atom": 1.2, "mean_states_per_eV_per_atom_in_ranges_from_the_fermi_level": {"−1.5 to 0 eV": 1.81, "−0.3 to 0 eV": 1.17, "0 to 0.3 eV": 1.09, "0 to 1.5 eV": 0.67}, "shares_at_the_fermi_level_percent": {"Ni 3d": 86, "Rh 4d": 5, "Cu 3d": 2, "the rest": 7}, "states_at_the_fermi_level_per_eV_per_atom_of_its_element": {"Ni 3d": 1.18, "Rh 4d": 0.87, "Cu 3d": 0.34}}, "structure": {"cell": {"a": 8.123, "b": 4.965, "c": 8.616}, "sites": [["Ni", "2a", 0, 0, 0], ["Ni", "2a", 0, 0, 0.5005], ["Ni", "4c", 0.2472, 0, 0.1651], ["Ni", "4c", 0.2484, 0, 0.666], ["Ni", "4d", 0, 0.2505, 0.7492], ["Ni", "4e", 0.5, 0.2483, 0.082], ["Ni", "8f", 0.2454, 0.2485, 0.9172], ["Rh", "2b", 0.5, 0, 0.3323], ["Cu", "2b", 0.5, 0, 0.8325]], "relaxed_in": "r²SCAN", "starting_structure": "a calculated one from the Alexandria database"}, "ground_state": {"method": "r²SCAN", "program": "our DFT code", "energy_above_hull_meV_per_atom": 35, "magnetic_order": "ferromagnetic"}, "notes_on_the_results": {"notes": ["Within 1.5 eV of the Fermi level the density of states, per eV and atom and averaged over about 0.1 eV, is highest (2.86) at −1.10 eV. Within 1.5 eV of the Fermi level it is lowest (0.29) at the upper end of that range."]}, "run_times": {"this_property": ["Our DFT code, r²SCAN single point with density of states (16 atoms, 320 k-points, 1,800-point k-mesh for the density of states, spin-polarised): 4.1 min on 16 vCPUs (AMD EPYC)."]}}